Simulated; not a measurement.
{"formula": "Cu2ZnSnS4", "space_group": "Pmn2_1", "property": "surface energy and band edges", "of": {"face": "(1 1 0)", "termination": "S, with Zn at 0.08 Å beneath it as cut"}, "method": {"name": "r²SCAN on a slab, with HSE06 for the band edges that are marked so", "program": "dft", "known_error": "In our tests on ten faces, ionisation energies were on average 0.4 eV off in HSE06 and 0.8 in r²SCAN, and up to 1.1 and 1.7 too low (MgO), and seven faces' affinities 0.3 and 0.4 eV off on average, and up to 0.9 and 1.2; the surface energy is untested."}, "notes": ["The cut breaks 6.3 Cu–S (2.31 Å) and 3.1 Zn–S (2.35 Å) bonds per nm², for the two new faces together.", "The slab is bare and stoichiometric. A learned potential (PET-OMat) chose its cut and starting positions, from which r²SCAN relaxed it, with its middle held. A reconstruction may have been missed.", "The values leave out spin–orbit coupling.", "The remaining notes are on the crystal's structure and ground state.", "A real form can lie above another if it is made at high pressure or temperature. DFT can also misrank two forms, as r²SCAN puts rutile above anatase, and hcp Co above bcc.", "r²SCAN puts Cu's and Ag's filled d levels too high, so such a compound's gap is typically 0.6 to 1.1 eV too narrow, and can close."], "caution": "The crystal's structure or ground state is in some doubt; see the notes after the results.", "values": {"surface_energy_J_per_m2": 0.34, "ionisation_energy_eV": 4.9, "electron_affinity_eV": 4.51, "ionisation_energy_hse06_eV": 5.51, "electron_affinity_hse06_eV": 4.29, "gap_at_face_eV": 0.39, "tensile_surface_stress_averaged_over_directions_N_per_m": -0.2, "outer_atoms_move_out_from_slab_middle_A": {"S": 0.07}}, "measured": ["Measured on Cu2ZnSnS4 (I-4): ionisation energy 5.28 eV (single crystal, XPS)."], "structure": {"cell": {"a": 7.607, "b": 6.615, "c": 6.304}, "sites": [["Cu", "4b", 0.2508, 0.1683, 0], ["Zn", "2a", 0, 0.3341, 0.4953], ["Sn", "2a", 0, 0.664, 0.9957], ["S", "2a", 0, 0.3177, 0.867], ["S", "2a", 0, 0.671, 0.383], ["S", "4b", 0.2432, 0.1554, 0.3628]], "relaxed_in": "r²SCAN", "starting_structure": "a calculated one from the Materials Project", "slab": {"atoms": 80, "thickness_A": 25.0, "surface_cell": {"a": 6.3, "b": 10.08, "gamma": 90.0}}}, "ground_state": {"method": "r²SCAN", "program": "dft", "energy_above_hull_meV_per_atom": 10, "magnetic_order": "none"}, "notes_on_the_results": {"notes": ["The remaining notes are on the crystal's structure and ground state.", "Another structure of this formula, a measured one (COD 4328658) in space group I-4, lies 8 meV per atom below the crystal."]}, "run_times": {"this_property": ["The learned potential PET-OMat, first guess at the structure, which DFT may not use (16 atoms): 10 s on 4 vCPUs (Intel Xeon).", "The learned potential PET-OMat, screening and relaxations of candidate slabs, 3 runs (at most 128 atoms): from 63 s (1 face) to 4.2 min (13 faces) on 16 vCPUs, summing to 6.5 min.", "r²SCAN relaxation in a fixed cell, 7 runs (cell with vacuum): from 16 s (32 atoms, 12 k-points, 4 steps) to 3.5 min (96 atoms, 18 k-points, 5 steps) on 16 vCPUs (AMD EPYC), summing to 11 min.", "r²SCAN single point, 9 runs: from 19 s (48 atoms, 6 k-points, cell with vacuum) to 4.9 min (96 atoms, 36 k-points, cell with vacuum) on 16 vCPUs (AMD EPYC), summing to 12 min.", "r²SCAN single point, 3 runs: from 33 s (16 atoms, 105 k-points) to 43 s (32 atoms, 9 k-points, cell with vacuum) on 4 vCPUs (AMD EPYC), summing to 1.9 min.", "r²SCAN single point with band energies, 2 runs (cell with vacuum): 73 s (48 atoms, 20 k-points, bands at 16 k-points) and 2.2 min (80 atoms, 15 k-points, bands at 14 k-points) on 16 vCPUs (AMD EPYC).", "r²SCAN single point with band energies, 2 runs (16 atoms, bands at 1 k-point): 23 s (54 k-points) and 23 s (64 k-points) on 4 vCPUs (AMD EPYC).", "HSE06 single point (16 atoms, 54 k-points): 37 s on 16 vCPUs (AMD EPYC).", "HSE06 single point, 2 runs (cell with vacuum): 7.1 min (32 atoms, 9 k-points) and 99 min (48 atoms, 6 k-points) on 16 vCPUs (AMD EPYC).", "HSE06 single point (64 atoms, 8 k-points, cell with vacuum): 47 min on 32 vCPUs (AMD EPYC).", "Together these used 63 vCPU-hours.", "These runs were for 3 cuts of its faces together."]}}